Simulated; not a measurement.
{"formula": "NH4Li2Be2F7", "space_group": "Pnma", "property": "orbital make-up of the electronic states", "method": {"name": "r²SCAN, with Löwdin's projections of the states", "program": "our DFT code", "known_error": "In our tests on 61 crystals, our DFT code and VASP agreed within 0.05 eV on a centre and 1 point on a share nine times in ten, but another choice of orbitals often changes a share by 10 to 60% of itself, and typically moves a centre by 0.1 eV, or by 0.3 for an early metal's d and 0.7 for a metal's p."}, "notes": ["Our DFT code projects the states on free atoms' orbitals, made orthogonal by Löwdin's method, and our own script averages over energy, so counts and shares are approximate.", "A shell's centre is the mean energy of the middle 80% of its filled states, over all its element's atoms, and its marks are the means around their 10% and 90% points. Its count includes its share of the bonds, so a formally empty shell has one too.", "What a shell has below the lowest energy that is counted, as in the 2s bands of N, O and F, is left out, so its count can be short.", "Energies are from the valence-band top, and states are counted down to −12 eV. A shell may have gaps between its marks, so its centre is a mean and needn't be a level. Weight in a distant band can pull a mark far out, and the centre too.", "The shares of the highest filled and the lowest empty state are means over any states that are degenerate with them. Those within 0.3 eV can differ, since a flatter band nearby can outweigh that state.", "The remaining notes are on the crystal's structure and ground state.", "The gap in r²SCAN is typically 20 to 30% too narrow, by our tests."], "caution": "Some of these results are doubtful; see the notes after them.", "structure": {"cell": {"a": 10.065, "b": 11.957, "c": 4.85}, "sites": [["Li", "8d", 0.1561, -0.0004, 0.1857], ["Be", "8d", 0.093, 0.1328, 0.6829], ["N", "4c", 0.3522, 0.25, 0.2377], ["H", "4c", 0.2506, 0.25, 0.2533], ["H", "4c", 0.3939, 0.25, 0.4303], ["H", "8d", 0.1165, 0.6814, 0.6302], ["F", "4c", 0.1487, 0.25, 0.7839], ["F", "8d", 0.0544, 0.6247, 0.2395], ["F", "8d", 0.1092, 0.1263, 0.3692], ["F", "8d", 0.1754, 0.0382, 0.8194]], "relaxed_in": "r²SCAN", "starting_structure": "a measured one from the Crystallography Open Database"}, "values": {"filled_shells": {"N 2p": {"electrons_per_atom": 4.2, "centre_eV": -5.27, "lower_mark_eV": -5.4, "upper_mark_eV": -4.4}, "H 1s": {"electrons_per_atom": 0.4, "centre_eV": -5.28, "lower_mark_eV": -5.4, "upper_mark_eV": -5.1}, "F 2p": {"electrons_per_atom": 5.7, "centre_eV": -1.3, "lower_mark_eV": -3.0, "upper_mark_eV": -0.2}}, "shares_within_0.3_eV_of_the_valence_band_top_percent": {"F 2p": 99, "the rest": 1}, "shares_within_0.3_eV_of_the_conduction_band_bottom_percent": {"H 1s": 15, "F 2p": 1, "the rest": 83}, "shares_of_the_highest_filled_state_percent": {"F 2p": 99, "N 2p": 1}, "shares_of_the_lowest_empty_state_percent": {"H 1s": 15, "the rest": 85}}, "ground_state": {"method": "r²SCAN", "program": "our DFT code", "energy_above_hull_meV_per_atom": 0, "magnetic_order": "none"}, "notes_on_the_results": {"notes": ["The rest of the states lies in shells that aren't named, such as most elements' outer s, or in no orbital, as between the atoms. At the conduction-band bottom it is so large that the named shells are a poor description. Most metals' empty p shells aren't projected on, so their neighbours' counts and shares take in part of that weight."]}, "run_times": {"this_property": ["Our DFT code, r²SCAN single point with density of states (64 atoms, 45 k-points, 360-point k-mesh for the density of states): 66 s on 16 vCPUs (AMD EPYC)."]}}